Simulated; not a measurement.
{"formula": "Mn4O7", "space_group": "P-1", "property": "electric field gradients and quadrupole couplings", "method": {"name": "r²SCAN+U (U = 1.7 eV on Mn)", "program": "dft", "known_error": "In our tests on 74 crystals, none a known magnet or with a U, 83 quadrupole couplings lay typically 10% from the measured ones, but small ones can be far off, and in four salts with nearly degenerate d orbitals Fe's Mössbauer splittings were mostly 1.6 to 3 times too large."}, "notes": ["The gradients are for atoms at rest. Vzz is the tensor's principal value of largest size. A coupling is the size of eQVzz/h, for the isotope's tabulated quadrupole moment Q (Stone, IAEA, INDC(NDS)-0833, 2021). A site's number counts its element's sites in the structure's order.", "The gradients are those of the magnetic state, whose order, uneven filling of the orbitals or slight distortion can give a site a gradient or an asymmetry that the structure's symmetry forbids. Where it makes a site's atoms differ, the largest is given. An NQR line leaves out the hyperfine field of that order, which would split it.", "The remaining notes are on the crystal's structure and ground state.", "In our tests on oxides, the gap in r²SCAN with a U missed measured ones by 0.5 eV on average, and was about as often too wide as too narrow.", "r²SCAN+U can choose the wrong magnetic order, or give one to a crystal that really has none."], "caution": "Some of these results are doubtful; see the notes after them.", "values": {"sites": {"Mn1": {"Vzz_1e21_V_per_m2": -0.99, "asymmetry": 0.49, "Vzz_axis": "at 87° to its shortest bond (to O)", "isotope": "55Mn", "quadrupole_coupling_size_MHz": 7.92, "highest_NQR_line_MHz": 2.28}, "Mn2": {"Vzz_1e21_V_per_m2": 1.09, "asymmetry": 1.0, "isotope": "55Mn", "quadrupole_coupling_size_MHz": 8.67, "highest_NQR_line_MHz": 2.3}, "Mn3": {"Vzz_1e21_V_per_m2": 1.83, "asymmetry": 0.43, "Vzz_axis": "at 83° to its shortest bond (to O)", "isotope": "55Mn", "quadrupole_coupling_size_MHz": 14.6, "highest_NQR_line_MHz": 4.24}, "Mn4": {"Vzz_1e21_V_per_m2": 1.35, "asymmetry": 0.56, "Vzz_axis": "at 24° to its shortest bond (to O)", "isotope": "55Mn", "quadrupole_coupling_size_MHz": 10.7, "highest_NQR_line_MHz": 3.05}, "O1": {"Vzz_1e21_V_per_m2": 4.5, "asymmetry": 0.98, "isotope": "17O", "quadrupole_coupling_size_MHz": 2.79, "highest_NQR_line_MHz": 0.739}, "O2": {"Vzz_1e21_V_per_m2": -11.2, "asymmetry": 0.07, "isotope": "17O", "quadrupole_coupling_size_MHz": 6.95, "highest_NQR_line_MHz": 2.08}, "O3": {"Vzz_1e21_V_per_m2": -6.44, "asymmetry": 0.18, "isotope": "17O", "quadrupole_coupling_size_MHz": 3.99, "highest_NQR_line_MHz": 1.19}, "O4": {"Vzz_1e21_V_per_m2": -3.78, "asymmetry": 0.13, "isotope": "17O", "quadrupole_coupling_size_MHz": 2.34, "highest_NQR_line_MHz": 0.7}, "O5": {"Vzz_1e21_V_per_m2": -9.91, "asymmetry": 0.11, "isotope": "17O", "quadrupole_coupling_size_MHz": 6.13, "highest_NQR_line_MHz": 1.84}, "O6": {"Vzz_1e21_V_per_m2": -11.0, "asymmetry": 0.66, "isotope": "17O", "quadrupole_coupling_size_MHz": 6.79, "highest_NQR_line_MHz": 1.9}, "O7": {"Vzz_1e21_V_per_m2": -10.2, "asymmetry": 0.54, "isotope": "17O", "quadrupole_coupling_size_MHz": 6.32, "highest_NQR_line_MHz": 1.8}}}, "structure": {"cell": {"a": 5.331, "b": 6.894, "c": 7.22, "alpha": 61.42, "beta": 72.04, "gamma": 75.95}, "sites": [["Mn", "2i", 0.1606, 0.0947, 0.2698], ["Mn", "2i", 0.1999, 0.0922, 0.7653], ["Mn", "2i", 0.2818, 0.6308, 0.5871], ["Mn", "2i", 0.2904, 0.6316, 0.0852], ["O", "2i", 0.0052, 0.1694, 0.0324], ["O", "2i", 0.0805, 0.378, 0.2658], ["O", "2i", 0.1572, 0.7898, 0.3078], ["O", "2i", 0.2193, 0.9335, 0.5579], ["O", "2i", 0.3588, 0.3517, 0.5786], ["O", "2i", 0.3959, 0.5304, 0.8415], ["O", "2i", 0.4884, 0.8945, 0.8737]], "relaxed_in": "r²SCAN+U (U = 1.7 eV on Mn)", "starting_structure": "a calculated one from the Open Quantum Materials Database"}, "ground_state": {"method": "r²SCAN+U", "program": "dft", "energy_above_hull_meV_per_atom": 36, "magnetic_order": "ferromagnetic", "kind_of_order_is_decided_in_this_method": false}, "notes_on_the_results": {"notes": ["By Löwdin's projections, Mn2's d orbitals hold 5.02 electrons, and dxy + dx²−y² − (dxz + dyz)/2 − dz² is +0.18, with z along the axis of Vzz; Mn3's d orbitals hold 4.94 electrons, and dxy + dx²−y² − (dxz + dyz)/2 − dz² is +0.02, with z along the axis of Vzz; Mn4's d orbitals hold 4.99 electrons, and dxy + dx²−y² − (dxz + dyz)/2 − dz² is +0.23, with z along the axis of Vzz. These counts move charge from anions to cations, so they compare only between sites with like neighbours, and to about 0.03 electron. A positive imbalance makes Vzz more positive, but uneven p orbitals, which aren't counted, often outweigh it.", "Where the asymmetry is near 1, Vzz's sign and axis say little.", "The remaining notes are on the crystal's structure and ground state.", "Started from a learned potential's guess instead, DFT relaxes the crystal into another form, with space group P-1 and 10.13 Å³ per atom, which is 16 meV per atom lower.", "Another structure of this formula, one built by analogy with a form of V₄O₇, in space group P-1 too, with much the same sites, lies 14 meV per atom below the crystal.", "The electrons with a U may settle in several states, and this is the lowest that a search found in this cell."]}, "run_times": {"this_property": ["r²SCAN+U single point with electric field gradients, 2 runs (22 atoms, spin-polarised): 2.0 min (448 k-points) and 4.4 min (900 k-points) on 16 vCPUs (AMD EPYC).", "r²SCAN+U single point (22 atoms, 448 k-points, spin-polarised): 2.6 min on 16 vCPUs (AMD EPYC).", "Together these used 2.4 vCPU-hours."]}}